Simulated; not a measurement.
{"formula": "MoCr2PtN", "space_group": "P4/mmm", "property": "magnetocrystalline anisotropy and orbital moments", "method": {"name": "r²SCAN with spin–orbit coupling, in the projected form, by second variation, summed by tetrahedra, without the spins' canting", "program": "dft", "known_error": "On 20 ferromagnetic metals in our tests, given their measured structures and orders, it had the measured easy direction for 16 and the anisotropy constant within a factor of two for 10, but another order can reverse its sign. r²SCAN has no unique form for spins that can tilt. On 60 random magnets with small cells, in the DFT code but with smearing, older PAW data and coarser k-meshes, the spin–orbit part in its multicollinear form, which we trust less, differed from the projected form's by a median of 21%, and had the other sign for 6."}, "notes": ["In the calculated order, spins are opposed in all of the Cr–Cr pairs at 2.79 Å and in none at 3.94 Å. The real crystal's pattern can be another.", "With so heavy an element, second variation can be a third off a self-consistent result.", "The anisotropy is for 0 K, and includes the dipolar energy. We haven't tested the orbital moments against measurements.", "The remaining notes are on the crystal's structure and ground state.", "r²SCAN can give a metal moments that are too large, or that the real one lacks, and can choose the wrong order."], "structure": {"cell": {"a": 3.943, "c": 4.062}, "sites": [["Mo", "1a", 0, 0, 0], ["Cr", "2e", 0, 0.5, 0.5], ["Pt", "1c", 0.5, 0.5, 0], ["N", "1b", 0, 0, 0.5]], "relaxed_in": "r²SCAN", "starting_structure": "a calculated one from the Alexandria database"}, "values": {"anisotropy_constant_MJ_per_m3": -4.55, "anisotropy_energy_meV_per_magnetic_atom": -0.9, "easy_plane_at_right_angles_to": "c", "direction_is_clear_of_the_k_point_error": true, "orbital_moments_μB": {"spins along c": {"Cr": -0.006}, "spins along a": {"Cr": 0.016}}}, "ground_state": {"method": "r²SCAN", "program": "dft", "energy_above_hull_meV_per_atom": 117, "magnetic_order": "antiferromagnetic"}, "notes_on_the_results": {"notes": ["Spin–orbit coupling is added to the collinear state by second variation. In r²SCAN the spin moments within atomic spheres are Cr ±2.20 μB.", "The spins lie in the plane at right angles to c. Along c they cost 0.90 meV per magnetic atom more, so K = −4.55 MJ/m³, to within about 0.25 from the k-points and how they are summed.", "In meV per magnetic atom, the energy along a less that along c is made of −0.96 from spin–orbit coupling in second variation with smearing, +0.02 from removing the smearing and +0.04 from the dipolar fields between the atoms (without a sample's shape). Half the change in each element's spin–orbit energy is Mo −0.41, Cr +0.05, Pt −0.47, N +0.00. That splits what two elements cause together equally between them, and would add up to the first part if second order were exact.", "Orbital moments are means over a site's atoms, projected on orthogonalised (Löwdin) atomic orbitals, in second variation, and positive where parallel to the atom's spin.", "The dipolar part is summed over the spin density of the run without spin–orbit coupling. It leaves out each atom's field on itself, taking an atom to be all the points that lie nearest to it.", "In its projected form, r²SCAN sees the spin density only along the direction that is being tested, so a tilt of the spins away from that direction has no exchange field. Symmetry lets the spins cant when they lie along some of these directions. The projected form leaves out the energy of that canting, which can exceed the whole anisotropy, and reverse its sign.", "The finest k-mesh has 18,522 points. The directions' energies are summed on it by tetrahedra, which have no smearing but converge more slowly with the k-mesh. The density, the spin and orbital moments and the elements' shares have a Gaussian smearing of 0.1 eV. The PAW data and the cutoff, of 627 eV, are the defaults of the DFT code."]}, "run_times": {"this_property": ["r²SCAN single point (5 atoms, 686 k-points, spin-polarised): 36 s on 4 vCPUs (Intel Xeon).", "NumPy and SciPy, dipolar sum over the spin density: 3 s on 4 vCPUs (Intel Xeon).", "r²SCAN single point with force-theorem magnetic anisotropy, continued from the converged state, 2 runs (5 atoms, 686 k-points, spin-polarised): 3.7 min (5,488-point k-mesh for the non-self-consistent bands) and 7.9 min (18,522-point k-mesh for the non-self-consistent bands) on 4 vCPUs (Intel Xeon).", "Together these used 49 vCPU-minutes."]}}